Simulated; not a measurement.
{"formula": "YFeF6", "space_group": "Fm-3m", "property": "magnetocrystalline anisotropy and orbital moments", "method": {"name": "r²SCAN with spin–orbit coupling, in the projected form, by second variation", "program": "dft", "known_error": "On insulators with first-row d³ or high-spin d⁵ ions in our tests, it missed the measured anisotropy by up to 0.35 meV per magnetic atom. On eight of those in the DFT code, second variation missed by up to 0.13 meV, which was half of that crystal's measured value, and gave the wrong sign for one with a tiny anisotropy. r²SCAN has no unique form for spins that can tilt. On 60 random magnets with small cells, in the DFT code but with older PAW data and coarser k-meshes, the spin–orbit part in its multicollinear form, which we trust less, differed from the projected form's by a median of 21%, and had the other sign for 6. In the projected form, second variation came within 10% of self-consistent runs for 56 of the 58 of those that had both."}, "notes": ["In the calculated order, spins are opposed in half of the Fe–Fe pairs at 5.81 Å and in all at 8.22 Å. The real crystal's pattern can be another.", "The anisotropy is for 0 K, and includes the dipolar energy. We haven't tested the orbital moments against measurements.", "The remaining notes are on the crystal's structure and ground state.", "In our tests on five chlorides and bromides, the gap in r²SCAN with a U was up to 1.5 eV too narrow. We have tested no fluoride, whose gap may be several eV too narrow.", "r²SCAN+U can choose the wrong magnetic order, or give one to a crystal that really has none."], "structure": {"cell": {"a": 8.215}, "sites": [["Y", "4a", 0, 0, 0], ["Fe", "4b", 0.5, 0.5, 0.5], ["F", "24e", 0.2644, 0, 0]], "relaxed_in": "r²SCAN+U (U = 2.5 eV on Fe)", "starting_structure": "a calculated one from the Alexandria database"}, "values": {"anisotropy_constant_MJ_per_m3": -0.059, "anisotropy_energy_meV_per_magnetic_atom": -0.051, "easy_plane_at_right_angles_to": "[1 1 −1]", "direction_is_clear_of_the_known_error": false, "orbital_moments_μB": {"spins along [1 1 −1]": {"Fe": 0.01}, "spins along [1 −1 0]": {"Fe": 0.01}}}, "ground_state": {"method": "r²SCAN+U", "program": "dft", "energy_above_hull_meV_per_atom": 59, "magnetic_order": "antiferromagnetic"}, "notes_on_the_results": {"notes": ["Spin–orbit coupling is added to the collinear state by second variation. In r²SCAN the spin moments within atomic spheres are Fe ±4.07, F ±0.09 μB. This calculation leaves out the U, so its moments and gap differ from the ground state's. Without spin–orbit coupling, and on a rough k-mesh, the gap is about 3.2 eV.", "The spins come out lying in the plane at right angles to [1 1 −1]. Along [1 1 −1] they cost 0.051 meV per magnetic atom more, so K = −0.059 MJ/m³. In our tests on insulators semilocal functionals have missed by as much as this K, so which direction is easiest is in some doubt. The order has less symmetry than the crystal, and this is for the domain whose spins are reversed by the shortest step along [110] and kept by that along [011].", "In meV per magnetic atom, the energy along [1 −1 0] less that along [1 1 −1] is made of +0.000 from spin–orbit coupling in second variation and −0.051 from the dipolar fields between the atoms (without a sample's shape). Half the change in each element's spin–orbit energy is Y +0.000, Fe +0.000, F +0.000. That splits what two elements cause together equally between them, and would add up to the first part if second order were exact.", "Orbital moments are means over a site's atoms, projected on orthogonalised (Löwdin) atomic orbitals, in second variation, and positive where parallel to the atom's spin.", "The dipolar part is summed over the spin density of the run without spin–orbit coupling. It leaves out each atom's field on itself, taking an atom to be all the points that lie nearest to it.", "In its projected form, r²SCAN sees the spin density only along the direction that is being tested, so a tilt of the spins away from that direction has no exchange field.", "The finest k-mesh has 256 points, with a smearing of 0.05 eV. The directions are compared by their free energies at that smearing. The PAW data and the cutoff, of 627 eV, are the defaults of the DFT code."]}, "run_times": {"this_property": ["r²SCAN single point (16 atoms, 32 k-points, spin-polarised): 12 s on 4 vCPUs (Intel Xeon).", "NumPy and SciPy, dipolar sum over the spin density: 12 s on 4 vCPUs (Intel Xeon).", "r²SCAN single point with force-theorem magnetic anisotropy, continued from the converged state, 2 runs (16 atoms, 32 k-points, spin-polarised): 46 s and 95 s (256-point k-mesh for the non-self-consistent bands) on 4 vCPUs (Intel Xeon).", "Together these used 11 vCPU-minutes."]}}